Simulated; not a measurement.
{"formula": "Ni(H2PO2)2·6H2O", "space_group": "C2/c", "property": "electric field gradients and quadrupole couplings", "method": {"name": "r²SCAN+rVV10", "program": "our DFT code", "known_error": "In our tests on 74 crystals, none a known magnet or with a U, 83 quadrupole couplings lay typically 10% from the measured ones, but small ones can be far off, and in four salts with nearly degenerate d orbitals Fe's Mössbauer splittings were mostly 1.6 to 3 times too large."}, "notes": ["The gradients are for atoms at rest. Vzz is the tensor's principal value of largest size. A coupling is the size of eQVzz/h, for the isotope's tabulated quadrupole moment Q (Stone, IAEA, INDC(NDS)-0833, 2021). A site's number counts its element's sites in the structure's order.", "The gradient at Ni is less sure than the known error says. In our repeats of gradients over 0.3 × 10²¹ V/m² that passed our other checks, our DFT code's and VASP's sizes differed by over a quarter at 17 of 48 sites of Ni and 12 of 44 of Ir, against 4% of all others.", "The gradients are those of the magnetic state, whose order, uneven filling of the orbitals or slight distortion can give a site a gradient or an asymmetry that the structure's symmetry forbids. Where it makes a site's atoms differ, the largest is given. An NQR line leaves out the hyperfine field of that order, which would split it.", "Our tests had no ²H. Where water or a CH₃, NH₃ or NH₄ group turns, a measured coupling is an average, and can be far smaller.", "The remaining notes are on the crystal's structure and ground state.", "Without a U, the gap in r²SCAN+rVV10 of a compound with moments on an open d shell can be several times too narrow.", "r²SCAN+rVV10 can choose the wrong magnetic order, or give one to a crystal that really has none."], "caution": "The crystal's structure or ground state is in some doubt; see the notes after the results.", "values": {"sites": {"Ni": {"Vzz_1e21_V_per_m2": -0.77, "asymmetry": 0.54, "isotope": "61Ni", "quadrupole_coupling_size_MHz": 3.02, "highest_NQR_line_MHz": 1.58}, "H1": {"Vzz_1e21_V_per_m2": 3.24, "asymmetry": 0.12, "isotope": "2H", "quadrupole_coupling_size_MHz": 0.224, "highest_NQR_line_MHz": 0.175}, "H2": {"Vzz_1e21_V_per_m2": 3.23, "asymmetry": 0.16, "isotope": "2H", "quadrupole_coupling_size_MHz": 0.223, "highest_NQR_line_MHz": 0.177}, "H3": {"Vzz_1e21_V_per_m2": 3.35, "asymmetry": 0.15, "isotope": "2H", "quadrupole_coupling_size_MHz": 0.232, "highest_NQR_line_MHz": 0.182}, "H4": {"Vzz_1e21_V_per_m2": 3.23, "asymmetry": 0.13, "isotope": "2H", "quadrupole_coupling_size_MHz": 0.223, "highest_NQR_line_MHz": 0.174}, "H5": {"Vzz_1e21_V_per_m2": 1.7, "asymmetry": 0.03, "isotope": "2H", "quadrupole_coupling_size_MHz": 0.117, "highest_NQR_line_MHz": 0.089}, "H6": {"Vzz_1e21_V_per_m2": 1.69, "asymmetry": 0.01, "isotope": "2H", "quadrupole_coupling_size_MHz": 0.117, "highest_NQR_line_MHz": 0.088}, "H7": {"Vzz_1e21_V_per_m2": 3.27, "asymmetry": 0.15, "isotope": "2H", "quadrupole_coupling_size_MHz": 0.226, "highest_NQR_line_MHz": 0.178}, "H8": {"Vzz_1e21_V_per_m2": 3.28, "asymmetry": 0.15, "isotope": "2H", "quadrupole_coupling_size_MHz": 0.227, "highest_NQR_line_MHz": 0.178}, "P": {"Vzz_1e21_V_per_m2": -2.02, "asymmetry": 0.62}, "O1": {"Vzz_1e21_V_per_m2": -14.8, "asymmetry": 0.6, "Vzz_axis": "at 90° to the line to its nearest atom, an H", "isotope": "17O", "quadrupole_coupling_size_MHz": 9.17, "highest_NQR_line_MHz": 2.59}, "O2": {"Vzz_1e21_V_per_m2": -14.7, "asymmetry": 0.58, "Vzz_axis": "at 90° to the line to its nearest atom, an H", "isotope": "17O", "quadrupole_coupling_size_MHz": 9.11, "highest_NQR_line_MHz": 2.58}, "O3": {"Vzz_1e21_V_per_m2": -12.3, "asymmetry": 0.77, "Vzz_axis": "at 83° to the line to its nearest atom, an H", "isotope": "17O", "quadrupole_coupling_size_MHz": 7.6, "highest_NQR_line_MHz": 2.09}, "O4": {"Vzz_1e21_V_per_m2": 7.87, "asymmetry": 0.18, "Vzz_axis": "towards a neighbouring P", "isotope": "17O", "quadrupole_coupling_size_MHz": 4.87, "highest_NQR_line_MHz": 1.45}, "O5": {"Vzz_1e21_V_per_m2": 8.18, "asymmetry": 0.16, "Vzz_axis": "towards a neighbouring P", "isotope": "17O", "quadrupole_coupling_size_MHz": 5.06, "highest_NQR_line_MHz": 1.51}, "O6": {"Vzz_1e21_V_per_m2": -14.0, "asymmetry": 0.64, "Vzz_axis": "at 86° to the line to its nearest atom, an H", "isotope": "17O", "quadrupole_coupling_size_MHz": 8.7, "highest_NQR_line_MHz": 2.44}}}, "structure": {"cell": {"a": 9.952, "b": 10.017, "c": 9.985, "beta": 94.14}, "sites": [["Ni", "4e", 0, 0.2225, 0.25], ["H", "8f", 0.0372, 0.176, 0.0023], ["H", "8f", 0.0525, 0.4851, 0.1926], ["H", "8f", 0.0592, 0.0329, 0.8113], ["H", "8f", 0.075, 0.2901, 0.5002], ["H", "8f", 0.128, 0.3913, 0.9324], ["H", "8f", 0.2178, 0.0453, 0.6056], ["H", "8f", 0.2546, 0.2825, 0.1831], ["H", "8f", 0.2585, 0.1723, 0.3013], ["P", "8f", 0.2237, 0.4765, -0.0021], ["O", "4e", 0, 0.0209, 0.25], ["O", "4e", 0, 0.4283, 0.25], ["O", "8f", 0.0412, 0.2092, 0.453], ["O", "8f", 0.1482, 0.4261, 0.5828], ["O", "8f", 0.1711, 0.1087, 0.9237], ["O", "8f", 0.2023, 0.2152, 0.2286]], "relaxed_in": "r²SCAN+rVV10", "starting_structure": "a measured one from the Crystallography Open Database"}, "ground_state": {"method": "r²SCAN+rVV10", "program": "our DFT code", "energy_above_hull_meV_per_atom": 49, "magnetic_order": "ferromagnetic", "kind_of_order_is_decided_in_this_method": false}, "notes_on_the_results": {"notes": ["By Löwdin's projections, O1's p orbital along the axis of Vzz holds 1.97 electrons, and the two across it 1.58 each on average; O2's p orbital along the axis of Vzz holds 1.96 electrons, and the two across it 1.58 each on average; O6's p orbital along the axis of Vzz holds 1.95 electrons, and the two across it 1.58 each on average. These counts move charge from anions to cations, so they compare only between sites with like neighbours, and to about 0.03 electron. In our tests such counts followed large changes of a gradient, but not always those of about 10%.", "The remaining notes are on the crystal's structure and ground state.", "Its volume ends 7% smaller than in the measured structure from which it began. The calculation leaves out thermal and zero-point expansion.", "The magnetic order is undecided, since the lowest states are too close to rank with confidence.", "The gap depends on the order: in r²SCAN+rVV10 and on the same k-points, another state, with opposed spins and no net moment, has a gap that is 0.11 eV wider."]}, "run_times": {"this_property": ["Our DFT code, r²SCAN+rVV10 single point with electric field gradients (58 atoms, 96 k-points, spin-polarised): 84 s on 16 vCPUs (Intel Xeon).", "Our DFT code, r²SCAN+rVV10 single point (58 atoms, 96 k-points, spin-polarised): 1.9 min on 16 vCPUs (Intel Xeon).", "Together these used 53 vCPU-minutes."]}}